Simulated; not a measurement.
{"formula": "Y2TiAl3", "space_group": "R-3m", "property": "plasma frequency and Fermi velocity", "method": {"name": "r²SCAN", "program": "The DFT code and BoltzTraP2 26.3.1", "known_error": "In our tests on 28 metals, its plasma frequencies missed the measured ones by 13% in the median and were mostly too high, most of all in the magnets Fe and FeSn, at 1.7 and 2.6 times the measured."}, "notes": ["BoltzTraP2 interpolated the bands from 663 irreducible k-points. The sums over the Fermi surface are at 300 K, without spin–orbit coupling. The plasma frequency is Drude's, unscreened. All electrons are taken to have one mean free path λ, which isn't calculated. Correlations that make electrons heavier are left out.", "These are the figures of the magnetic order that is given, and can change much with that order."], "caution": "The crystal's structure or ground state is in some doubt; see the notes after the results.", "values": {"plasma_frequency_eV": 1.55, "rms_fermi_velocity_1e5_m_per_s": 2.68, "resistivity_times_mean_free_path_1e-16_ohm_m2": 60.0, "lowest_plasma_frequency_eV": 1.47, "highest_plasma_frequency_eV": 1.59, "resistivity_times_mean_free_path_along_best_axis_1e-16_ohm_m2": 57.7, "resistivity_times_mean_free_path_along_worst_axis_1e-16_ohm_m2": 65.2}, "structure": {"cell": {"a": 5.674, "c": 13.544}, "sites": [["Y", "6c", 0, 0, 0.372], ["Ti", "3a", 0, 0, 0], ["Al", "9d", 0.5, 0, 0.5]], "relaxed_in": "r²SCAN", "starting_structure": "a calculated one from the Alexandria database"}, "ground_state": {"method": "r²SCAN", "program": "dft", "energy_above_hull_meV_per_atom": 0, "magnetic_order": "antiferromagnetic"}, "notes_on_the_results": {"notes": ["The plasma frequency is 1.59 eV in the ab plane and 1.47 along c, with a root mean square of 1.55. On their own k-mesh, these sums have 0.27 states per eV and atom at the Fermi level.", "The resistivity times λ is 57.7 × 10⁻¹⁶ Ω m² in the ab plane and 65.2 along c, with a harmonic mean of 60.0.", "The remaining notes are on the crystal's structure and ground state.", "Only some starts reach its moments, and DFT often gives such a metal moments that the real one lacks, so this one's may not be real."]}, "run_times": {"this_property": ["r²SCAN single point with band energies, 7 runs (12 atoms, 392 k-points, spin-polarised): from 15 s (bands at 98 k-points) to 40 s (bands at 320 k-points) on 16 vCPUs, summing to 3.2 min.", "BoltzTraP2, band interpolation and Boltzmann transport, 4 runs (12 atoms, 16 bands): from 4 s (40 irreducible k-points) to 6 s (663 irreducible k-points) on 4 vCPUs (AMD EPYC), summing to 21 s.", "Together these used 53 vCPU-minutes."]}}